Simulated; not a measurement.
{"material": "amorphous SiO₂/largely crystalline HfO₂ with an oxide layer of Ra", "family": "dipole layers between amorphous silica and largely crystalline hafnia", "design": {"dopant": "Ra", "codopant": null, "share": 50}, "added_cations_1e14_per_cm2": {"Ra": 7.26}, "method": "Learned potentials made this structure. NEP89 quenched the two films, and PET-MAD relaxed them, and then, with every mass set to 25 u, melted the middle of the stack at 5000 K, held it at 3200 K for 4.5 ps, cooled it to 1400 K in 9 ps and then to 100 K, and relaxed it. r²SCAN at 500 eV (PAW, Γ point, dipole correction) then relaxed it for up to 12 steps, towards 0.12 eV/Å. Atoms tagged 0 stayed where the potentials put them, and those tagged 2 moved as one body. The undoped stacks' and crystalline oxides' values were calculated beforehand in the DFT code, with the same PAW files. A threshold shift is the vacuum step of a blank, which is the same stack with a layer of HfO₂, less this stack's.", "check_against_measurements": "This method missed its check: for six elements, differences between mean shifts were 0.32 V off, where 0.25 was allowed and predicting no change gives 0.44. That supports a large change's direction, and not its size. The other quantities are unchecked. No measured shift was compared for Ra.", "limits": "There is no silicon channel, gate metal or fixed charge, and the layer was put at the interface by hand. The potentials have no explicit long-range electrostatics. PET-MAD's energies favour large dipoles more than r²SCAN's do, so it probably exaggerates differences between layers. The slab's free faces can set its gap. The melt's height is fixed by an assumed volume for each oxide, which the added thickness mostly repeats.", "note": "This is one small glass. Its step scatters from glass to glass by 0.6 to 1.2 V, depending on the layer, so only the mean of many is a prediction. A state's shares are as the DFT code divides it among the atoms, and another division would give other shares.", "zero_of_the_shifts": "The blank only adds HfO₂ to HfO₂, which should shift nothing, yet its vacuum step lies 0.26 ± 0.05 V from that of the stack with no layer, for an unknown cause. So the zero of these shifts is unsure by about that much, and those from the blank were mostly more negative than the measured ones.", "threshold_shift_of_all_cells_V": {"mean": -1.057, "standard_error": 0.083, "cells": 127, "mean_from_the_stack_with_no_layer": -0.793}, "r2SCAN": {"vacuum_step_hafnia_less_silica_eV": -1.075, "slab_gap_eV": 3.115, "highest_filled_state_shares": {"O": 0.94, "Si": 0.0, "Hf": 0.04, "Ra": 0.02}, "lowest_empty_state_shares": {"O": 0.48, "Si": 0.01, "Hf": 0.02, "Ra": 0.49}, "threshold_shift_V": -0.027, "largest_force_left_eV_per_angstrom": 0.115, "dopants": {"Ra": {"effective_coordination_number": 5.0, "oxygen_bond_angstrom": 2.705, "share_of_its_oxygens_on_Si": 0.41, "share_of_its_oxygens_on_Hf": 0.66}}, "Si_O_Si_bridges": 43, "oxygens_on_one_Si": 10, "O_O_bonds": 0}, "structure_from_the_learned_potentials": {"cell_angstrom": [10.5, 10.5, 30.0], "elements": "O Si O Si O O Si Si O Si O Si O O O O Si O O O O Si Si O O O Si O O O O O Si O O O O Si O O O O Si O O Si Si Si O O O Si O O Si O O O O O O Si Si O O O O O Si Si Si Si O O O O O Hf O Hf O Hf O O O O Hf O O O Hf O O O Hf Hf O O O O O Hf O O O Hf O O O O O Hf Hf Hf Hf Hf Hf O O Hf O O O O Hf Hf O Hf O O Hf O Hf O O O O Hf Hf Hf O O O O O O Ra Ra O Ra O Ra O O O O Ra Ra Ra Ra", "tags": "1100011110000011101010000110011010101000100101000000110010011111111111001212111211112212122112111112212212221221121221222122121222221111221212111111111111111111", "positions_angstrom": [[1.678, 9.796, 13.463], [6.899, 2.357, 11.111], [5.775, 4.204, 5.49], [0.482, 7.724, 6.134], [7.397, 4.171, 7.5], [2.661, 3.616, 9.92], [5.469, 10.422, 10.751], [4.036, 7.022, 11.521], [6.876, 3.549, 12.209], [7.151, 4.893, 6.053], [1.87, 5.605, 8.369], [2.647, 4.184, 8.379], [4.549, 8.046, 6.391], [10.038, 4.964, 7.365], [7.123, 2.763, 9.589], [9.097, 5.265, 12.175], [6.396, 6.654, 9.742], [0.224, 9.252, 5.589], [7.686, 7.656, 9.619], [6.677, 8.81, 7.504], [5.506, 1.544, 11.103], [1.114, 0.074, 6.042], [10.056, 5.0, 5.734], [2.691, 8.866, 8.295], [0.391, 0.531, 7.41], [3.882, 5.433, 11.227], [2.78, 4.246, 11.425], [0.072, 7.45, 7.709], [1.223, 1.496, 5.261], [10.177, 5.759, 9.863], [0.12, 0.952, 12.232], [8.544, 4.627, 5.229], [2.765, 9.192, 9.869], [0.797, 4.043, 5.253], [3.156, 3.357, 12.671], [3.434, 2.932, 5.545], [6.77, 10.12, 9.818], [5.918, 7.465, 7.023], [4.088, 4.281, 7.644], [10.306, 6.548, 5.251], [5.508, 9.788, 12.196], [8.363, 1.619, 7.595], [0.286, 5.98, 8.39], [10.064, 3.247, 10.967], [2.669, 10.062, 6.095], [10.295, 4.82, 11.163], [9.507, 0.617, 8.217], [7.537, 9.067, 8.85], [5.611, 6.534, 8.315], [2.092, 7.518, 6.082], [8.942, 9.605, 8.322], [4.738, 3.371, 6.448], [8.161, 1.458, 11.621], [9.899, 1.065, 9.698], [7.131, 2.637, 7.985], [1.788, 3.089, 7.507], [1.295, 5.018, 11.781], [5.706, 2.26, 7.218], [6.842, 6.506, 6.086], [6.858, 5.981, 13.219], [4.073, 10.154, 10.0], [9.701, 1.692, 11.133], [7.441, 5.081, 12.064], [5.448, 7.428, 10.812], [7.007, 5.389, 10.514], [3.87, 7.281, 13.076], [2.879, 7.788, 10.677], [1.578, 9.947, 10.689], [0.736, 9.904, 12.129], [5.509, 8.95, 15.97], [1.808, 2.898, 5.869], [3.081, 8.616, 6.729], [2.227, 5.954, 16.059], [1.98, 9.067, 24.767], [1.87, 2.739, 20.463], [5.48, 9.065, 24.762], [7.615, 8.286, 19.486], [0.463, 6.622, 20.546], [7.302, 5.596, 19.002], [3.731, 2.667, 24.329], [4.14, 5.835, 18.581], [3.529, 1.604, 20.644], [9.1, 9.63, 17.178], [7.113, 3.051, 19.332], [3.733, 4.137, 22.938], [7.232, 4.136, 22.947], [5.541, 4.424, 18.834], [1.989, 6.624, 24.711], [1.84, 6.723, 18.977], [0.23, 4.14, 22.95], [7.23, 2.663, 24.333], [8.948, 5.726, 21.103], [5.5, 0.529, 21.046], [8.98, 6.623, 24.718], [3.611, 6.78, 20.549], [0.211, 1.691, 20.57], [5.421, 8.039, 20.864], [4.384, 7.771, 15.991], [2.058, 5.431, 21.118], [1.984, 3.816, 24.758], [7.234, 1.41, 22.747], [5.41, 9.535, 19.482], [3.738, 6.665, 22.752], [0.222, 1.414, 22.752], [5.063, 10.37, 15.307], [5.483, 5.254, 23.235], [0.228, 9.385, 22.953], [7.233, 6.663, 22.756], [3.765, 8.326, 19.077], [3.729, 9.385, 22.946], [8.978, 3.814, 24.766], [8.849, 4.197, 19.608], [1.906, 9.331, 19.525], [3.732, 7.916, 24.339], [2.957, 7.248, 17.367], [0.23, 7.918, 24.346], [8.98, 5.255, 23.242], [2.077, 8.057, 21.076], [5.481, 1.371, 24.698], [7.23, 7.915, 24.343], [3.729, 1.41, 22.747], [7.197, 0.364, 19.111], [7.232, 9.382, 22.948], [5.482, 6.621, 24.712], [9.021, 9.738, 19.157], [0.229, 2.667, 24.337], [9.013, 2.857, 21.125], [5.481, 10.499, 23.229], [0.232, 6.666, 22.761], [8.978, 9.066, 24.771], [1.979, 0.002, 23.235], [5.478, 3.813, 24.759], [7.039, 6.779, 20.699], [10.166, 5.518, 18.885], [10.384, 8.395, 19.743], [5.702, 4.006, 16.913], [1.978, 1.375, 24.703], [8.978, 0.003, 23.236], [7.361, 1.585, 20.711], [1.983, 5.256, 23.236], [10.04, 2.773, 18.797], [8.976, 1.372, 24.71], [3.633, 0.235, 19.186], [5.454, 5.446, 20.961], [1.812, 8.917, 17.348], [1.883, 0.258, 21.103], [6.585, 1.515, 16.836], [3.743, 0.849, 13.332], [4.39, 2.94, 19.452], [8.45, 7.063, 17.033], [6.862, 8.316, 15.33], [0.633, 0.237, 16.275], [8.978, 0.283, 21.009], [5.836, 9.329, 17.526], [0.404, 0.312, 19.003], [10.161, 8.737, 12.237], [4.791, 5.3, 14.718], [1.386, 7.101, 13.763], [1.811, 4.104, 18.218], [7.609, 8.534, 12.876]]}, "structure_after_r2SCAN": {"cell_angstrom": [10.5, 10.5, 30.0], "elements": "O Si O Si O O Si Si O Si O Si O O O O Si O O O O Si Si O O O Si O O O O O Si O O O O Si O O O O Si O O Si Si Si O O O Si O O Si O O O O O O Si Si O O O O O Si Si Si Si O O O O O Hf O Hf O Hf O O O O Hf O O O Hf O O O Hf Hf O O O O O Hf O O O Hf O O O O O Hf Hf Hf Hf Hf Hf O O Hf O O O O Hf Hf O Hf O O Hf O Hf O O O O Hf Hf Hf O O O O O O Ra Ra O Ra O Ra O O O O Ra Ra Ra Ra", "tags": "1100011110000011101010000110011010101000100101000000110010011111111111001212111211112212122112111112212212221221121221222122121222221111221212111111111111111111", "positions_angstrom": [[1.832, 9.979, 13.453], [6.94, 2.361, 11.13], [5.775, 4.204, 5.49], [0.482, 7.724, 6.134], [7.397, 4.171, 7.5], [2.636, 3.587, 9.894], [5.442, 10.418, 10.75], [4.061, 6.974, 11.492], [6.945, 3.587, 12.193], [7.151, 4.893, 6.053], [1.87, 5.605, 8.369], [2.647, 4.184, 8.379], [4.549, 8.046, 6.391], [10.038, 4.964, 7.365], [7.102, 2.732, 9.583], [9.149, 5.266, 12.18], [6.427, 6.642, 9.74], [0.224, 9.252, 5.589], [7.708, 7.65, 9.592], [6.677, 8.81, 7.504], [5.568, 1.519, 11.19], [1.114, 0.074, 6.042], [10.056, 5.0, 5.734], [2.691, 8.866, 8.295], [0.391, 0.531, 7.41], [3.865, 5.416, 11.094], [2.796, 4.224, 11.403], [0.072, 7.45, 7.709], [1.223, 1.496, 5.261], [10.186, 5.808, 9.862], [0.234, 1.11, 12.197], [8.544, 4.627, 5.229], [2.8, 9.236, 9.872], [0.797, 4.043, 5.253], [3.172, 3.304, 12.616], [3.434, 2.932, 5.545], [6.778, 10.101, 9.849], [5.918, 7.465, 7.023], [4.088, 4.281, 7.644], [10.306, 6.548, 5.251], [5.362, 9.708, 12.151], [8.363, 1.619, 7.595], [0.286, 5.98, 8.39], [10.034, 3.295, 10.827], [2.669, 10.062, 6.095], [10.324, 4.835, 11.143], [9.507, 0.617, 8.217], [7.537, 9.067, 8.85], [5.611, 6.534, 8.315], [2.092, 7.518, 6.082], [8.942, 9.605, 8.322], [4.738, 3.371, 6.448], [8.223, 1.481, 11.629], [9.913, 1.05, 9.689], [7.131, 2.637, 7.985], [1.788, 3.089, 7.507], [1.314, 5.001, 11.772], [5.706, 2.26, 7.218], [6.842, 6.506, 6.086], [6.915, 6.104, 13.095], [4.106, 10.214, 9.884], [9.751, 1.74, 11.1], [7.494, 5.126, 12.014], [5.492, 7.381, 10.824], [7.084, 5.359, 10.44], [3.869, 7.147, 13.051], [2.949, 7.844, 10.687], [1.613, 9.984, 10.686], [0.844, 10.063, 12.169], [5.888, 9.253, 16.013], [1.808, 2.898, 5.869], [3.081, 8.616, 6.729], [2.279, 6.501, 16.15], [2.152, 9.609, 24.798], [2.017, 3.242, 20.51], [5.652, 9.606, 24.794], [7.973, 8.684, 19.505], [0.674, 7.118, 20.566], [7.503, 6.048, 18.985], [3.903, 3.209, 24.36], [4.448, 6.388, 18.475], [3.69, 2.151, 20.685], [9.212, 10.292, 17.204], [7.285, 3.52, 19.39], [3.905, 4.679, 22.969], [7.404, 4.677, 22.978], [5.749, 4.865, 18.77], [2.161, 7.166, 24.743], [2.119, 7.173, 19.038], [0.402, 4.682, 22.982], [7.402, 3.204, 24.365], [9.117, 6.219, 21.152], [5.659, 1.059, 21.088], [9.152, 7.165, 24.75], [3.81, 7.273, 20.522], [0.378, 2.199, 20.589], [5.643, 8.572, 20.794], [4.438, 8.499, 15.959], [2.258, 5.943, 21.169], [2.156, 4.357, 24.79], [7.406, 1.952, 22.779], [5.532, 10.092, 19.458], [3.91, 7.207, 22.784], [0.394, 1.956, 22.784], [6.01, 10.577, 15.084], [5.655, 5.796, 23.266], [0.4, 9.927, 22.984], [7.405, 7.205, 22.788], [3.912, 8.87, 19.092], [3.901, 9.927, 22.978], [9.15, 4.356, 24.798], [9.026, 4.673, 19.666], [2.064, 9.845, 19.56], [3.904, 8.458, 24.371], [3.11, 7.815, 17.35], [0.402, 8.46, 24.378], [9.152, 5.797, 23.274], [2.272, 8.56, 21.103], [5.653, 1.913, 24.73], [7.402, 8.457, 24.374], [3.901, 1.952, 22.778], [7.374, 0.811, 19.183], [7.404, 9.924, 22.98], [5.654, 7.163, 24.744], [9.212, 10.24, 19.195], [0.401, 3.209, 24.368], [9.186, 3.356, 21.182], [5.653, 11.041, 23.261], [0.404, 7.208, 22.792], [9.15, 9.608, 24.802], [2.151, 0.544, 23.267], [5.65, 4.355, 24.791], [7.232, 7.259, 20.685], [10.396, 5.978, 18.976], [10.624, 8.866, 19.687], [5.841, 4.19, 16.958], [2.15, 1.917, 24.735], [9.15, 0.544, 23.268], [7.525, 2.068, 20.736], [2.155, 5.798, 23.268], [10.192, 3.255, 18.821], [9.148, 1.914, 24.741], [3.813, 0.802, 19.199], [5.62, 5.986, 21.01], [1.908, 9.43, 17.432], [2.061, 0.768, 21.147], [7.126, 1.825, 16.775], [3.99, 0.96, 13.526], [4.517, 3.566, 19.612], [9.002, 7.534, 17.203], [6.984, 8.122, 15.589], [0.814, 0.803, 16.327], [9.159, 0.777, 21.05], [6.059, 9.812, 17.544], [0.576, 0.815, 19.044], [10.207, 8.953, 12.35], [5.153, 5.942, 15.005], [1.418, 7.236, 13.703], [2.08, 4.607, 18.249], [7.598, 8.721, 12.936]]}, "run_times": ["melt and quench of 2 cells with the learned potential PET-MAD, 64 runs (160 atoms): 1,939 to 7,159 s each on 4 vCPUs (AMD EPYC, Intel Xeon).", "r²SCAN relaxation, 127 runs (160 atoms): 325 to 2,593 s each on 16 vCPUs (AMD EPYC, Intel Xeon).", "HSE06 single point, 4 runs (160 atoms): 514 to 801 s each on 16 vCPUs (AMD EPYC, Intel Xeon)."]}